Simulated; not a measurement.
{"formula": "KLiRhF6", "space_group": "P312", "property": "magnetic ordering temperature, exchange couplings and magnons", "method": {"name": "r²SCAN fit to collinear orders' energies, with a classical Monte Carlo", "program": "The DFT code and UppASD 6.0.2", "known_error": "On insulators in our tests, it came within a quarter of the measured ordering temperature for 8 of 17, and was mostly too high."}, "notes": ["These values belong to the calculated collinear order, which may well not be the real one, and another order would have others.", "The couplings are from the energies of collinear orders, with the relaxed crystal held. 16 runs were made, in cells of up to 36 atoms. The k-meshes have 36 to 75 points.", "The model leaves out anisotropy, which can hold a collinear order against a small gain.", "The Curie–Weiss temperature is much rougher than an ordering temperature, and can have the wrong sign where couplings compete.", "A coupling's neighbours are the number of such pairs that an atom of its first site has, on average.", "With the same couplings, quantum spins S would have mean-field and Curie–Weiss temperatures (S + 1)/S times as large as these classical ones.", "The remaining notes are on the crystal's structure and ground state.", "r²SCAN can choose the wrong magnetic order, or give one to a crystal that really has none."], "caution": "Some of these results are doubtful; see the notes after them.", "structure": {"cell": {"a": 5.194, "c": 5.827}, "sites": [["K", "1a", 0, 0, 0], ["Li", "1d", "1/3", "2/3", 0.5], ["Rh", "1f", "2/3", "1/3", 0.5], ["F", "6l", 0.3697, 0.0187, 0.3156]], "relaxed_in": "r²SCAN", "starting_structure": "a calculated one from the Alexandria database"}, "values": {"curie_temperature_K": null, "mean_field_temperature_K": null, "curie_weiss_temperature_K": 0.29, "model_keeps_the_order": false, "magnon_bandwidth_meV": null, "mean_spins_with_what_they_induce_μB": {"Rh": 1.0}, "chief_couplings": [{"pair": "Rh–Rh", "distance_Å": 5.19, "neighbours": 6, "J_meV": 0.03}, {"pair": "Rh–Rh", "distance_Å": 5.83, "neighbours": 2, "J_meV": -0.05}, {"pair": "Rh–Rh", "distance_Å": 7.81, "neighbours": 12, "J_meV": 0.0}, {"pair": "Rh–Rh", "distance_Å": 9.0, "neighbours": 6, "J_meV": 0.0}]}, "ground_state": {"method": "r²SCAN", "program": "dft", "energy_above_hull_meV_per_atom": 24, "magnetic_order": "ferromagnetic", "kind_of_order_is_decided_in_this_method": false}, "notes_on_the_results": {"notes": ["They are fitted to E = −Σ J e·e over pairs of unit vectors, so a positive J favours parallel spins. There are 5 couplings, out to 9.0 Å, which take in those of longer bonds. The fit misses the energies by 0.00 meV per spin, where those energies span 0.20 meV per spin. One of the orders lies 0.08 meV per spin below the calculated order.", "All of one atom's couplings add up to: Rh +0.08 meV.", "Cooled in UppASD, the model ends in another collinear order, 0.09 meV per spin below this order. That gain is 69.3% of the cooled state's energy. In that state the Rh–Rh pairs at 5.83 Å that are parallel in this order have a mean cosine of −1.00, and the Rh–Rh pairs at 7.81 Å that are parallel in this order have a mean cosine of −1.00.", "In a classical Monte Carlo (UppASD) the cooled state orders at 0.70 K, against 0.95 K in mean field. Since that state isn't the collinear order that was calculated, neither of its temperatures is given as a value.", "The remaining notes are on the crystal's structure and ground state.", "The magnetic order is undecided, since the lowest states are too close to rank with confidence.", "Without a U, the gap in r²SCAN of a compound with moments on an open d shell can be several times too narrow.", "The ground state leaves out spin–orbit coupling, which is strong on Rh, and can change or remove the moments, and with them the order and any gap."]}, "run_times": {"this_property": ["r²SCAN single point, 14 runs (spin-polarised): from 13 s (18 atoms, 72 k-points) to 38 s (36 atoms, 45 k-points) on 16 vCPUs, summing to 5.5 min.", "r²SCAN single point, 2 runs (18 atoms, 75 k-points, spin-polarised): 31 to 36 s each on 4 vCPUs (Intel Xeon).", "UppASD, classical Heisenberg Monte Carlo temperature scan with the model's ground state (1 spin and 13 couplings per cell, supercells of some thousands of spins): 27 s on 16 vCPUs (AMD EPYC).", "Together these used 1.7 vCPU-hours."]}}